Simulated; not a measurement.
{"formula": "NiRhB", "space_group": "C2/m", "property": "relaxed structure and formation energy", "method": {"name": "r²SCAN", "program": "dft", "known_error": "On alloys and other crystals with few anions or none in our tests, it missed measured formation enthalpies by 0.05 eV per atom and volumes by 1.5% on average. Its competing phases and elements may have used any of our builds. Put on one zero, their energies agreed within 0.13 meV per atom in nine of ten, but about one magnetic run in fifty ended in another state."}, "notes": ["A learned potential took the relaxation's first steps, and DFT finished it. No distortion of lower symmetry was looked for, except any that an order of spins or orbitals brings, so the crystal may be unstable against one.", "The hull is built from a list of measured and predicted phases of these elements, in the same method. Most of those were relaxed by a learned potential and then loosely by DFT, which in a few left the potential's cell as it was.", "In our tests the cohesive energies of 22 transition metals missed by 0.4 eV per atom on average, and a compound carries its elements' errors in proportion.", "The states at the Fermi level are averaged over about 0.1 eV.", "The formation energy is relative to ferromagnetic fcc Ni, fcc Rh and α-rhombohedral B.", "Our list of phases has no other structure of this formula, so none was compared."], "values": {"formation_energy_eV_per_atom": -0.274, "energy_above_hull_meV_per_atom": 42, "cohesive_energy_eV_per_atom": 5.7, "band_gap_eV": 0.0, "states_at_fermi_level_per_eV_per_atom": 0.58, "unenhanced_sommerfeld_coefficient_mJ_per_K2_per_mol_of_atoms": 1.36, "density_g_per_cm3": 9.59, "volume_Å3_per_atom": 9.95, "magnetic_order": "none", "dimensions_of_bonding": 3, "is_polar": false, "nearest_neighbours_Å": {"Ni–B": 2.0, "Rh–B": 2.22}, "neighbours": {"Ni": "3 B (2 at 2.00 and 1 at 2.28 Å, the nearest two 94° apart), 3 Ni (2 at 2.44 and 1 at 2.61 Å) and 6 Rh at 2.62 to 2.74 Å", "Rh": "5 B (2 at 2.22, 2 at 2.23 and 1 at 2.52 Å), 6 Ni at 2.62 to 2.74 Å and 5 Rh (1 at 2.68, 2 at 2.85 and 2 at 2.92 Å)", "B": "3 Ni (2 at 2.00 and 1 at 2.28 Å), 1 B at 2.02 Å and 5 Rh (2 at 2.22, 2 at 2.23 and 1 at 2.52 Å)"}, "lowest_mixture_of_other_formulas": [{"formula": "Rh3B2", "space_group": "P6_3/mmc", "share_of_atoms": 0.556, "formation_energy_eV_per_atom": -0.376, "structure_is_from": "our own calculations"}, {"formula": "Ni3B", "space_group": "Pnma", "share_of_atoms": 0.444, "formation_energy_eV_per_atom": -0.241, "structure_is_from": "the Materials Project"}], "energy_above_that_mixture_meV_per_atom": 42}, "structure": {"cell": {"a": 8.38, "b": 2.917, "c": 5.926, "beta": 124.45}, "sites": [["Ni", "4i", 0.1828, 0, 0.092], ["Rh", "4i", 0.4271, 0, 0.6509], ["B", "4i", 0.1353, 0, 0.6733]], "relaxed_in": "r²SCAN", "before_relaxation": {"source": "a calculated one from the Alexandria database", "space_group": "C2/m", "cell": {"a": 8.528, "b": 2.927, "c": 6.005, "beta": 124.71}, "sites": [["Ni", "4i", 0.1832, 0, 0.093], ["Rh", "4i", 0.4267, 0, 0.65], ["B", "4i", 0.1337, 0, 0.6731]]}}, "notes_on_the_results": {"notes": ["The relaxed crystal is itself among the listed phases, one from Alexandria.", "No lower state came from starting with parallel or opposed spins."]}, "run_times": {"relaxation_and_ground_state": ["The learned potential PET-OMat, first guess at the structure, which DFT may not use (6 atoms): 15 s on 4 vCPUs (AMD EPYC).", "r²SCAN single point, 9 runs (6 atoms): from 8 s (160 k-points, spin-polarised) to 20 s (540 k-points, spin-polarised, light settings) on 4 vCPUs (AMD EPYC), summing to 1.9 min.", "r²SCAN single point, 4 runs (12 atoms, spin-polarised, light settings): from 9 s (270 k-points) to 12 s (288 k-points) on 16 vCPUs (AMD EPYC), summing to 43 s.", "r²SCAN relaxation (6 atoms, 756 k-points, 7 steps): 11 s on 16 vCPUs (AMD EPYC).", "r²SCAN single point with band energies (6 atoms, 756 k-points, bands at 980 k-points): 10 s on 16 vCPUs (AMD EPYC).", "Together these used 26 vCPU-minutes."]}}